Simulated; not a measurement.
{"formula": "IrPdAs", "space_group": "P4/nmm", "property": "Mössbauer parameters", "of": {"nucleus": "193Ir"}, "method": {"name": "r²SCAN", "program": "dft", "known_error": "These runs use's own PAW data, which differ from the ground state's."}, "notes": ["Spin–orbit coupling is left out, which can move the gradients at and beside Ir. In our tests it moved some heavy elements' by next to nothing, and Bi's in Bi₂Se₃ by over half."], "values": {"sites": {"Ir": {"isomer_shift_mm_per_s": -1.17, "quadrupole_splitting_mm_per_s": 1.08, "Vzz_1e21_V_per_m2": 6.99, "asymmetry": 0, "Vzz_axis": "along c"}}}, "structure": {"origin_choice": 2, "cell": {"a": 3.946, "c": 6.147}, "sites": [["Ir", "2a", 0.75, 0.25, 0], ["Pd", "2c", 0.25, 0.25, 0.3702], ["As", "2c", 0.25, 0.25, 0.7586]], "relaxed_in": "r²SCAN", "starting_structure": "a calculated one from the Alexandria database"}, "ground_state": {"method": "r²SCAN", "program": "dft", "energy_above_hull_meV_per_atom": 74, "magnetic_order": "none"}, "notes_on_the_results": {"notes": ["The parameters are for atoms at rest. Velocities are for the γ ray of 73 keV. The splitting has the sign of eQVzz, for the ground level's tabulated quadrupole moment Q of +751 mb (Stone, IAEA, INDC(NDS)-0833, 2021).", "By Löwdin's projections in the DFT code, Ir's d orbitals hold 8.13 electrons, and dxy + dx²−y² − (dxz + dyz)/2 − dz² is −0.16, with z along the axis of Vzz. These counts move charge from anions to cations, so they compare only between sites with like neighbours, and to about 0.03 electron. A positive imbalance makes Vzz more positive, but uneven p orbitals, which aren't counted, often outweigh it.", "The isomer shift is against Ir metal, from the density at the nucleus by a straight line that is fitted to the measured shifts of 7 sites. So few sites make the known error itself unsure, and five of them are complex ions, which we calculated in salts of our own choice."]}, "run_times": {"this_property": ["r²SCAN single point with electric field gradients (6 atoms, 4,050 k-points): 50 s on 4 vCPUs (Intel Xeon).", "r²SCAN single point with electric field gradients on a coarser k-mesh as a check (6 atoms, 1,792 k-points): 45 s on 4 vCPUs (Intel Xeon).", "r²SCAN single point (6 atoms, 968 k-points): 21 s on 4 vCPUs (Intel Xeon).", "Together these used 7.7 vCPU-minutes."]}}